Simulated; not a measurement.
{"formula": "C9H16O", "space_group": "P3_1", "property": "band gap under pressure", "method": {"name": "r²SCAN+rVV10, from cells of slightly less and more volume with the shape and atoms relaxed, at 0 K", "program": "dft", "known_error": "In our tests of r²SCAN on nine mostly stiff crystals without moments, the gap's dE/d ln V was on average 1.0 eV from the measured one and its dE/dP 7 meV per GPa, though a soft crystal's error per GPa can be many times that."}, "notes": ["Its molecules, chains or layers are only weakly bound to one another, so the modulus, and any slope per GPa, is rough.", "The remaining notes are on the crystal's structure and ground state.", "In a crystal of molecules, the gap in r²SCAN+rVV10 was typically 35 to 45% narrower than by G₀W₀ in our tests."], "structure": {"cell": {"a": 10.27, "c": 6.343}, "sites": [["C", "3a", 0.0214, 0.4621, -0.0135], ["C", "3a", 0.1204, 0.4801, 0.4175], ["C", "3a", 0.1222, 0.36, 0.2725], ["C", "3a", 0.1384, 0.4149, 0.0457], ["C", "3a", 0.2309, 0.0594, 0.2072], ["C", "3a", 0.2881, 0.1508, 0.8411], ["C", "3a", 0.2984, 0.0456, 0], ["C", "3a", 0.4509, 0.0506, 0.04], ["C", "3a", 0.529, 0.4591, 0.5067], ["H", "3a", 0.0223, 0.2439, 0.658], ["H", "3a", 0.0765, 0.5697, 0.9039], ["H", "3a", 0.1287, 0.3272, 0.9381], ["H", "3a", 0.118, 0.0422, 0.181], ["H", "3a", 0.1199, 0.7988, 0.9752], ["H", "3a", 0.1472, 0.4722, 0.5815], ["H", "3a", 0.187, 0.597, 0.3654], ["H", "3a", 0.1702, 0.1196, 0.8186], ["H", "3a", 0.2523, 0.5101, 0.0252], ["H", "3a", 0.3007, 0.1717, 0.2741], ["H", "3a", 0.3346, 0.1503, 0.6874], ["H", "3a", 0.3475, 0.2665, 0.9002], ["H", "3a", 0.4102, 0.3806, 0.5436], ["H", "3a", 0.4413, 0.0594, 0.541], ["H", "3a", 0.5234, 0.1259, 0.1643], ["H", "3a", 0.6018, 0.3164, 0.5649], ["O", "3a", 0.5965, 0.3726, 0.4426]], "relaxed_in": "r²SCAN+rVV10", "starting_structure": "a measured one from the Crystallography Open Database"}, "values": {"gap_slope_with_pressure_meV_per_GPa": 303, "gap_slope_with_log_volume_eV": -3.38, "least_direct_gap_slope_with_log_volume_eV": -3.49, "hydrostatic_bulk_modulus_GPa": 11.2}, "ground_state": {"method": "r²SCAN+rVV10", "program": "dft", "energy_above_hull_meV_per_atom": 115, "band_gap_eV": 6.0, "magnetic_order": "none"}, "notes_on_the_results": {"notes": ["With 2% less and more volume (steps of 0.02 in ln V), and the shape and atoms relaxed, the pressure changes by +0.24 and −0.20 GPa, which is a bulk modulus of 11.2 GPa. Each 1% of volume changes a by 0.33% and c by 0.35%.", "The r²SCAN+rVV10 gap changes by +69 meV when squeezed and by −67 meV when stretched, so dE/d ln V is −3.38 eV and dE/dP is 302.8 meV per GPa.", "The least direct gap changes by +71 meV when squeezed and by −69 meV when stretched, so its dE/d ln V is −3.49 eV and its dE/dP is 311.9 meV per GPa.", "The remaining notes are on the crystal's structure and ground state.", "Its volume ends 8% smaller than in the measured structure from which it began. The calculation leaves out thermal and zero-point expansion."]}, "run_times": {"this_property": ["r²SCAN+rVV10 relaxation in a fixed cell, 5 runs (78 atoms, 72 k-points): from 24 s (4 steps) to 2.9 min (9 steps) on 16 vCPUs, summing to 7.5 min.", "r²SCAN+rVV10 single point with band energies, 3 runs (78 atoms, 24 k-points, bands at 28 k-points): 22 to 35 s each on 16 vCPUs (Intel Xeon), summing to 79 s.", "Together these used 2.4 vCPU-hours."]}}